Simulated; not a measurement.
{"material": "HfO2 with Lu on 6.25% of the cation sites and compensating vacancies on 1.56% of the O sites, as a (001) film at 0% biaxial strain", "series": ["HfO2 with 2 X on cation sites and 1 anion vacancy, in a cell of 32 formula units, as a (001) film at 0% strain: the element X changes", "Fluorite oxides with 2 Lu on cation sites and 1 anion vacancy, in a cell of 32 formula units, as a (001) film at 0% strain: the host changes", "HfO2 with 2 Lu on cation sites and 1 anion vacancy, in a cell of 32 formula units, as a (001) film: the strain changes"], "method": "Plane-wave PAW DFT in our DFT code, with static nuclei, in a neutral periodic cell of 32 formula units, Hf30Lu2O63. Structures were searched with the learned potential PET-MAD, which also proposed the steps, and relaxed on r²SCAN+rVV10's forces at the k-point (¼, ¼, ¼). Values in r²SCAN, PBEsol and LDA are each relaxed again in that functional, on its own lattice, and HSE06's are single points on the r²SCAN+rVV10 structures. Energies, gaps and charges are taken on four k-points that include Γ, after a search for lower electronic states, which also tries spin in the main method, and in the others if the gap is narrow. A gap is between the last filled and the first empty level there, a defect's included. The smooth cutoff is centred at 570 eV, or 510 eV in HSE06. The film is a bulk cell with no surfaces, whose plane is held at this strain from the same composition's stress-free polar phase (positive is tensile). It can stretch and shear out of that plane. The polar phase's long axis is a, its polar and spacer layers alternate along b, and its polar axis is c. Space groups are those of the pure oxides. The starting state was tested for a plateau by relaxing its atoms further, towards 0.001 eV/Å, and then its cell if they moved, and any fall of over 0.5 meV per formula unit was kept. The reversed states and any minimum on a route weren't tested so. The cations are in one fixed quasi-random arrangement. Coordinations are Hoppe's effective ones, with their weighted bond lengths. The dopants' and vacancies' sites aren't searched again in the reversed state, so it can differ in energy. Uniform reversal is a climbing elastic band on which the rows of anions along c are held in step, as is the ions' net shift along a and b. The atoms are otherwise free. A barrier is its top over the starting state. That top wasn't tested for a second unstable direction, so a lower way may lie beside it. The polarisation is half the charge that a reversal moves along c, by Berry phases. Those phases, and the images' and the reversed state's energies, are at (¼, ¼, ¼). The steepest slope is the field along c at which the band's own path would run downhill throughout. Nothing is relaxed in a field, so it only estimates the intrinsic coercive field. Real films switch by nuclei and moving walls, at lower fields. The free path holds no atoms, and its barrier depends on the cell's size. It was searched with PET-MAD, on which its way between the saddles rests. The other methods have only the saddle that is highest in the main one.", "known_errors": ["The checks against measurements give mean differences, for r²SCAN+rVV10 unless another method is named. Our marks were set beforehand. A value's is in brackets, and changes between compositions or stresses have to be within 50% of their size, with 80% going the right way.", "The polarisation by the tetragonal route, against spontaneous ones inferred from Y-doped HfO2 films: 12% off on 3 values (mark 20%). This met our marks.", "That polarisation, against √3 times the remanent one of (111) HfO2 films with Ce, Y or Zr: 2.1 times as large on 5 values (mark 20%); the changes are 46% off; 2 of 2 go the right way. This missed our marks. A remanent value counts only the part of a film that is polar and switches.", "The steepest slope of a uniform reversal's energy against its polarisation, on the route where it's least, against the coercive fields along c of (111) HfO2 films with Ce, Y or Zr: 7.7 times as large on 5 values (mark 50%). This missed our marks. Films switch by nuclei and moving walls.", "Barriers have no measured values. Other dopants weren't checked, nor the effects of vacancies or strain.", "VASP's r²SCAN+rVV10 differs by 4% on 22 barriers (of 74 meV per formula unit on average).", "In undoped crystals, on 24 barriers (of 106 meV per formula unit on average), the differences from the RPA are 5% for r²SCAN+rVV10, 7% for r²SCAN, 5% for PBEsol, 9% for LDA and 12% for HSE06.", "The free path is searched twice, the second time harder, and the lower sound one is kept. ", "Our DFT code warns that the Berry phases' mesh is coarse, but 2×2×4 k-points changed 15 polarisations by 0.3% at most.", "Another quasi-random arrangement of the dopants changed 48 uniform barriers by 11% on average, and 37 meV per formula unit at most."], "doubts": ["Some of these results are doubtful; see the notes after them."], "starting_state": {"r²SCAN+rVV10": {"a_b_c_A": [5.238, 5.029, 5.067], "angles_deg": [89.7, 89.9, 90.0], "volume_per_cation_site_A3": 33.37, "by_element": {"Lu": {"coordination": 6.3, "bond_A": 2.214, "bader_charge_e": 2.21}, "Hf": {"coordination": 6.7, "bond_A": 2.129, "bader_charge_e": 2.73}, "O": {"coordination": 3.4, "bond_A": 2.132, "bader_charge_e": -1.37}}, "mean_anion_shifts_from_fluorite_A": {"tetragonal_along_a": 0.341, "polar_along_c": 0.273, "antipolar_along_c": 0.273}, "mean_stress_in_the_plane_GPa": 0.0}, "gap_eV": {"r²SCAN+rVV10": 3.81, "HSE06": 4.96}}, "uniform_reversal": {"by the tetragonal structure": {"motion": "The threefold oxygens go back through their fluorite sites, and the same layers end polar.", "barrier_meV_per_formula_unit": {"r²SCAN+rVV10": 70.1, "r²SCAN": 70.7, "PBEsol": 66.1, "LDA": 63.7, "HSE06": 66.3}, "polarisation_uC_per_cm2": {"r²SCAN+rVV10": 49.8, "r²SCAN": 48.0, "PBEsol": 50.1, "LDA": 52.3}, "steepest_slope_as_a_field_there_and_back_MV_per_cm": {"r²SCAN+rVV10": [15.1, 14.2], "r²SCAN": [15.0, 13.8], "PBEsol": [14.2, 13.6], "LDA": [14.3, 13.7]}, "reversed_state's_energy_meV_per_formula_unit": {"r²SCAN+rVV10": 11.7, "r²SCAN": 11.6, "PBEsol": 10.7, "LDA": 10.6}, "r²SCAN+rVV10": {"band": "It began as a straight one by the undistorted tetragonal structure, since a band by way of the relaxed tetragonal minimum was higher.", "anions'_mean_travel_against_the_cations_A": 0.541, "effective_charge_of_an_anion_over_that_travel_e": -1.95, "images": {"charge_switched_uC_per_cm2": [0.0, 6.1, 12.6, 19.8, 28.1, 37.1, 50.5, 66.0, 72.1, 79.6, 86.9, 93.4, 99.6], "energy_meV_per_formula_unit": [0.0, 7.8, 26.6, 48.1, 62.6, 66.2, 65.5, 70.0, 67.9, 56.7, 37.2, 19.2, 11.7], "largest_force_left_eV_per_A": 0.07}}, "top": {"r²SCAN+rVV10": {"a_b_c_A": [5.238, 5.029, 5.065], "angles_deg": [90.6, 90.1, 90.0], "volume_per_cation_site_A3": 33.36, "by_element": {"Lu": {"coordination": 6.6, "bond_A": 2.226, "bader_charge_e": 2.21}, "Hf": {"coordination": 6.3, "bond_A": 2.127, "bader_charge_e": 2.73}, "O": {"coordination": 3.2, "bond_A": 2.132, "bader_charge_e": -1.37}}, "mean_anion_shifts_from_fluorite_A": {"tetragonal_along_a": 0.278, "polar_along_c": -0.079, "antipolar_along_c": -0.061}, "mean_stress_in_the_plane_GPa": 0.3}, "gap_eV": {"r²SCAN+rVV10": 4.26, "HSE06": 5.5}}}, "with the layers changing roles": {"motion": "The spacer layers turn polar as the polar ones turn into spacers. Halfway is the Pbcn structure, or the tetragonal one where the antipolar shift vanishes.", "barrier_meV_per_formula_unit": {"r²SCAN+rVV10": 67.5, "r²SCAN": 67.2, "PBEsol": 62.8, "LDA": 61.8, "HSE06": 61.9}, "polarisation_uC_per_cm2": {"r²SCAN+rVV10": 50.1, "r²SCAN": 47.9, "PBEsol": 49.9, "LDA": 52.2}, "reversed_state's_energy_meV_per_formula_unit": {"r²SCAN+rVV10": 13.7, "r²SCAN": 13.5, "PBEsol": 14.4, "LDA": 15.5}, "no_field": "In r²SCAN+rVV10, r²SCAN, PBEsol and LDA the band takes another way, or is too irregular for one.", "antipolar_shift_near_halfway_A": {"r²SCAN+rVV10": 0.04, "r²SCAN": 0.07, "PBEsol": 0.04, "LDA": 0.04}, "r²SCAN+rVV10": {"anions'_mean_travel_against_the_cations_A": 0.545, "effective_charge_of_an_anion_over_that_travel_e": -1.95, "images": {"charge_switched_uC_per_cm2": [0.0, 5.5, 11.3, 17.6, 24.7, 32.4, 37.7, 47.3, 50.9, 51.6, 51.3, 51.4, 51.4, 51.3, 56.6, 64.0, 70.6, 75.9, 79.9, 83.2, 85.4, 88.5, 92.3, 96.4, 100.2], "energy_meV_per_formula_unit": [0.0, 6.4, 22.1, 41.1, 57.2, 65.3, 66.1, 65.4, 66.7, 67.3, 64.4, 54.6, 39.2, 22.3, 28.6, 43.8, 49.2, 42.6, 34.2, 33.6, 37.5, 37.6, 29.3, 18.5, 13.7], "largest_force_left_eV_per_A": 0.06}}, "top": {"r²SCAN+rVV10": {"a_b_c_A": [5.238, 5.029, 5.071], "angles_deg": [90.2, 92.4, 90.0], "volume_per_cation_site_A3": 33.37, "by_element": {"Lu": {"coordination": 6.8, "bond_A": 2.235, "bader_charge_e": 2.22}, "Hf": {"coordination": 6.3, "bond_A": 2.123, "bader_charge_e": 2.73}, "O": {"coordination": 3.2, "bond_A": 2.129, "bader_charge_e": -1.37}}, "mean_anion_shifts_from_fluorite_A": {"tetragonal_along_a": 0.279, "polar_along_c": -0.006, "antipolar_along_c": 0.069}, "mean_stress_in_the_plane_GPa": -0.5}, "gap_eV": {"r²SCAN+rVV10": 4.32, "HSE06": 5.53}}}, "across the cation planes": {"motion": "The threefold oxygens go on through a plane of cations, by the Pbcm structure. That moves charge the opposite way to the other two routes.", "barrier_meV_per_formula_unit": {"r²SCAN+rVV10": 170.8, "r²SCAN": 182.6, "PBEsol": 171.1, "LDA": 169.3, "HSE06": 199.1}, "polarisation_uC_per_cm2": {"r²SCAN+rVV10": 67.2, "r²SCAN": 68.4, "PBEsol": 67.0, "LDA": 66.9}, "steepest_slope_as_a_field_there_and_back_MV_per_cm": {"r²SCAN+rVV10": [19.0, 18.3], "r²SCAN": [19.7, 19.6], "PBEsol": [19.2, 18.8], "LDA": [20.0, 19.4]}, "reversed_state's_energy_meV_per_formula_unit": {"r²SCAN+rVV10": 2.5, "r²SCAN": 2.6, "PBEsol": 2.4, "LDA": 2.3}, "r²SCAN+rVV10": {"anions'_mean_travel_against_the_cations_A": 0.7, "effective_charge_of_an_anion_over_that_travel_e": -2.03, "images": {"charge_switched_uC_per_cm2": [0.0, 7.5, 17.8, 31.4, 48.3, 66.7, 85.6, 102.6, 116.7, 127.1, 134.5], "energy_meV_per_formula_unit": [0.0, 10.7, 47.4, 99.2, 149.2, 170.6, 149.4, 98.8, 45.7, 12.3, 2.5], "largest_force_left_eV_per_A": 0.08}}, "top": {"r²SCAN+rVV10": {"a_b_c_A": [5.238, 5.029, 4.954], "angles_deg": [90.7, 89.9, 90.0], "volume_per_cation_site_A3": 32.62, "by_element": {"Lu": {"coordination": 5.9, "bond_A": 2.21, "bader_charge_e": 2.2}, "Hf": {"coordination": 6.1, "bond_A": 2.112, "bader_charge_e": 2.71}, "O": {"coordination": 3.1, "bond_A": 2.105, "bader_charge_e": -1.36}}, "mean_anion_shifts_from_fluorite_A": {"tetragonal_along_a": 0.356, "polar_along_c": 0.607, "antipolar_along_c": 0.607}, "mean_stress_in_the_plane_GPa": 0.1}, "gap_eV": {"r²SCAN+rVV10": 3.7, "HSE06": 4.74}}}}, "easiest_uniform_route": {"r²SCAN+rVV10": "with the layers changing roles", "r²SCAN": "with the layers changing roles", "PBEsol": "with the layers changing roles", "LDA": "with the layers changing roles or by the tetragonal structure (within 2 meV)", "HSE06": "with the layers changing roles"}, "lowest_free_path_found": {"search": "PET-MAD relaxed 14 paths, towards 3 reversed states. The one that was kept, by its r²SCAN+rVV10 top, began as the route across the cation planes, taken by single rows of oxygen. It has 8 high summits in PET-MAD, of which r²SCAN+rVV10 refined 1.", "barrier_meV_per_formula_unit": {"r²SCAN+rVV10": 33.8, "r²SCAN": 33.1, "PBEsol": 30.8, "LDA": 33.5, "HSE06": 34.7}, "PET-MAD": {"deepest_well_on_the_way_under_both_polar_states_meV_per_formula_unit": 46}, "r²SCAN+rVV10": {"barrier_eV_per_cell": 1.08, "barrier_over_the_lowest_uniform_one": 0.5, "rows_of_oxygen_at_the_top": {"under a fifth of the way": 0, "on their way": 3, "over four fifths of the way": 5}}, "top": {"r²SCAN+rVV10": {"a_b_c_A": [5.238, 5.029, 5.088], "angles_deg": [92.8, 90.2, 90.0], "volume_per_cation_site_A3": 33.47, "by_element": {"Lu": {"coordination": 6.4, "bond_A": 2.213, "bader_charge_e": 2.21}, "Hf": {"coordination": 6.6, "bond_A": 2.126, "bader_charge_e": 2.72}, "O": {"coordination": 3.4, "bond_A": 2.127, "bader_charge_e": -1.37}}, "mean_anion_shifts_from_fluorite_A": {"tetragonal_along_a": 0.283, "polar_along_c": 0.862, "antipolar_along_c": 0.858}, "mean_stress_in_the_plane_GPa": 0.4}, "gap_eV": {"r²SCAN+rVV10": 4.12, "HSE06": 5.26}}}, "changes": {"from": "HfO2 with Lu on 6.25% of the cation sites and compensating vacancies on 1.56% of the O sites, stress-free", "the barrier to uniform reversal by the tetragonal structure, in meV per formula unit": {"r²SCAN+rVV10": 4.2, "r²SCAN": 4.8, "PBEsol": 4.2, "LDA": 2.5, "HSE06": 5.6, "methods_agree_on_the_sign": "yes"}, "the barrier to uniform reversal with the layers changing roles, in meV per formula unit": "Not compared, as the two cases' bands pass by different structures halfway.", "the barrier to uniform reversal across the cation planes, in meV per formula unit": {"r²SCAN+rVV10": 2.3, "r²SCAN": 2.0, "PBEsol": 1.9, "LDA": 2.6, "HSE06": 1.3, "methods_agree_on_the_sign": "too close to tell"}, "the barrier on the lowest free path found, in meV per formula unit": {"r²SCAN+rVV10": -19.9, "r²SCAN": -24.9, "PBEsol": -21.8, "LDA": -18.5, "methods_agree_on_the_sign": "yes"}, "the polarisation that reverses by the tetragonal structure, in μC/cm²": {"r²SCAN+rVV10": 0.1, "r²SCAN": -0.1, "PBEsol": 0.0, "LDA": 0.0, "methods_agree_on_the_sign": "too close to tell"}, "the polarisation that reverses across the cation planes, in μC/cm²": {"r²SCAN+rVV10": -0.1, "r²SCAN": 0.1, "PBEsol": 0.0, "LDA": 0.1, "methods_agree_on_the_sign": "too close to tell"}}, "r²SCAN+rVV10_structure_at_the_top_with_the_layers_changing_roles": {"cell_A": [[10.477, 0.0, 0.0], [0.0, 10.058, 0.0], [-0.433, -0.039, 10.133]], "fractional_positions": {"Lu": "0.9997 0.9982 0.0205; 0.2426 0.5046 0.2766", "Hf": "0.0084 0.0056 0.5130; 0.9972 0.2541 0.2688; 0.9951 0.2570 0.7681; 0.0038 0.5036 0.0152; 0.0080 0.5026 0.5117; 0.9942 0.7514 0.2668; 0.9969 0.7543 0.7651; 0.2446 0.9927 0.2760; 0.2411 0.9934 0.7716; 0.2359 0.2337 0.0061; 0.2602 0.2451 0.5145; 0.2401 0.4999 0.7726; 0.2489 0.7495 0.0244; 0.2616 0.7471 0.5190; 0.5000 0.0181 0.0202; 0.5083 0.0051 0.5240; 0.5111 0.2491 0.2776; 0.4893 0.2650 0.7782; 0.5078 0.5204 0.0099; 0.5044 0.5077 0.5161; 0.4996 0.7568 0.2710; 0.4896 0.7652 0.7763; 0.7457 0.9954 0.2678; 0.7461 0.9868 0.7708; 0.7579 0.2423 0.0112; 0.7594 0.2385 0.5174; 0.7401 0.4976 0.2662; 0.7445 0.4909 0.7652; 0.7594 0.7437 0.0088; 0.7593 0.7405 0.5147", "O": "0.1557 0.1155 0.1386; 0.1043 0.1238 0.3836; 0.1627 0.1248 0.6330; 0.1049 0.1269 0.8842; 0.1075 0.3662 0.1426; 0.1460 0.3738 0.4073; 0.0909 0.3854 0.6548; 0.1432 0.3772 0.8964; 0.1447 0.6206 0.1275; 0.1040 0.6275 0.3878; 0.1596 0.6286 0.6373; 0.0968 0.6193 0.8819; 0.1039 0.8664 0.1553; 0.1538 0.8792 0.4061; 0.0940 0.8824 0.6513; 0.1467 0.8701 0.8950; 0.3993 0.1667 0.1287; 0.3581 0.1268 0.3876; 0.4153 0.1363 0.6376; 0.3488 0.1306 0.8831; 0.4009 0.3779 0.3814; 0.3425 0.3797 0.6491; 0.3888 0.3815 0.9149; 0.3973 0.6231 0.1379; 0.3602 0.6350 0.3935; 0.4123 0.6335 0.6385; 0.3501 0.6363 0.8860; 0.3477 0.8813 0.1487; 0.4041 0.8785 0.3994; 0.3475 0.8802 0.6503; 0.3949 0.8861 0.9015; 0.6500 0.1370 0.1440; 0.6081 0.1168 0.3917; 0.6646 0.1127 0.6347; 0.5981 0.1337 0.8910; 0.5716 0.3944 0.1526; 0.6547 0.3678 0.3927; 0.5907 0.3711 0.6447; 0.6430 0.3826 0.8979; 0.6502 0.6366 0.1384; 0.6027 0.6196 0.3852; 0.6609 0.6126 0.6292; 0.6053 0.6351 0.8840; 0.5877 0.8956 0.1559; 0.6543 0.8686 0.3952; 0.5962 0.8709 0.6502; 0.6427 0.8841 0.9055; 0.8958 0.1343 0.1410; 0.8558 0.1209 0.3899; 0.9130 0.1283 0.6350; 0.8480 0.1213 0.8844; 0.8404 0.3794 0.1451; 0.9007 0.3715 0.3976; 0.8434 0.3686 0.6506; 0.8963 0.3657 0.9011; 0.9008 0.6285 0.1334; 0.8522 0.6219 0.3837; 0.9089 0.6259 0.6332; 0.8509 0.6140 0.8877; 0.8434 0.8721 0.1498; 0.9040 0.8699 0.4003; 0.8452 0.8702 0.6483; 0.8899 0.8610 0.8944"}}, "notes_on_the_results": {"doubts": ["In PET-MAD the free path passes through a structure 46 meV per formula unit below both polar states. The barrier that is given counts from the start, and the climb out of that structure is larger."]}, "run_times": ["tighter r²SCAN+rVV10 relaxations of the phases in our DFT code, 5 runs (95 atoms): 58 to 98 s each on 8 vCPUs (AMD EPYC, AMD EPYC 9755).", "one route's r²SCAN+rVV10 relaxations and elastic bands in our DFT code, with starts and steps from PET-MAD, 4 runs (95 atoms): 1,057 to 2,746 s each on 8 vCPUs (AMD EPYC 9755).", "a search for paths with PET-MAD, and its r²SCAN+rVV10 saddles in our DFT code, 2 runs (95 atoms): 1,179 to 1,482 s each on 16 vCPUs (Intel Xeon 6975P-C).", "r²SCAN+rVV10 single points in our DFT code, with a search for lower electronic states and Bader charges (95 atoms): 2,942 s on 8 vCPUs (AMD EPYC 9755).", "the phases, bands and saddle relaxed again in r²SCAN, in our DFT code, with steps from PET-MAD (95 atoms): 3,069 s on 8 vCPUs (AMD EPYC 9755).", "tighter r²SCAN relaxations of the phases in our DFT code (95 atoms): 263 s on 8 vCPUs (AMD EPYC 9755).", "r²SCAN single points in our DFT code, with a search for lower electronic states (95 atoms): 1,004 s on 8 vCPUs (AMD EPYC 9755).", "the phases, bands and saddle relaxed again in PBEsol, in our DFT code, with steps from PET-MAD (95 atoms): 3,084 s on 8 vCPUs (AMD EPYC 9755).", "tighter PBEsol relaxations of the phases in our DFT code (95 atoms): 256 s on 8 vCPUs (AMD EPYC 9755).", "PBEsol single points in our DFT code, with a search for lower electronic states (95 atoms): 249 s on 8 vCPUs (AMD EPYC 9755).", "the phases, bands and saddle relaxed again in LDA, in our DFT code, with steps from PET-MAD (95 atoms): 2,921 s on 8 vCPUs (AMD EPYC 9755).", "tighter LDA relaxations of the phases in our DFT code (95 atoms): 202 s on 8 vCPUs (AMD EPYC 9755).", "LDA single points in our DFT code, with a search for lower electronic states (95 atoms): 320 s on 8 vCPUs (AMD EPYC 9755).", "HSE06 single points in our DFT code, with a search for lower electronic states (95 atoms): 73 s on one H100.", "r²SCAN+rVV10 single points in our DFT code, with a search for lower electronic states and Berry phases (95 atoms): 3,840 s on 8 vCPUs (AMD EPYC 9755).", "r²SCAN single points in our DFT code, with a search for lower electronic states and Berry phases (95 atoms): 3,698 s on 8 vCPUs (AMD EPYC 9755).", "PBEsol single points in our DFT code, with a search for lower electronic states and Berry phases (95 atoms): 977 s on 8 vCPUs (AMD EPYC 9755).", "LDA single points in our DFT code, with a search for lower electronic states and Berry phases (95 atoms): 1,009 s on 8 vCPUs (AMD EPYC 9755)."]}